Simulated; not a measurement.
{"formula": "Tl3TaS4", "space_group": "I-43m", "property": "Bader charges", "method": {"name": "r²SCAN+rVV10, with Bader's analysis of the density", "program": "our DFT code", "known_error": "In our tests on over 100 crystals, our DFT code's and VASP's mean charges of an element differed by 0.01 e in the median, and by about 0.3 e at most, in perchlorates, where our DFT code's match a calculation with all the electrons."}, "notes": ["A Bader charge is not an oxidation state: in a salt it's usually smaller, and in an alloy it also counts how the atoms share the space.", "Our own script averages the atoms' charges, and gives any maximum of the density on a bond between two like atoms of a non-metal or metalloid to those atoms.", "The values leave out spin–orbit coupling.", "The remaining notes are on the crystal's structure and ground state.", "The gap in r²SCAN+rVV10 is typically 20 to 30% too narrow, by our tests.", "With spin–orbit coupling a gap in r²SCAN+rVV10 is usually too narrow, so it needn't be nearer the real one than the gap without."], "values": {"mean_charges_e": {"Tl": 0.62, "Ta": 2.04, "S": -0.97}, "mean_basin_volumes_Å3": {"Tl": 29.4, "Ta": 14.4, "S": 30.3}}, "structure": {"cell": {"a": 7.652}, "sites": [["Tl", "6b", 0, 0.5, 0.5], ["Ta", "2a", 0, 0, 0], ["S", "8c", 0.1718, 0.1718, 0.1718]], "relaxed_in": "r²SCAN+rVV10", "starting_structure": "a measured one from the Crystallography Open Database"}, "ground_state": {"method": "r²SCAN+rVV10", "program": "our DFT code", "energy_above_hull_meV_per_atom": 0, "magnetic_order": "none"}, "run_times": {"this_property": ["Our DFT code, r²SCAN+rVV10 single point with Bader charges (8 atoms, 6×6×6 k-mesh): 13 s on 4 vCPUs (AMD EPYC)."]}}